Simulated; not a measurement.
{"defect": "P in place of Si", "passivant": "H", "place": "3.5 Å into the Si from interface 1, Si(001) under Si₄O₅N₂", "stack": "Si₄O₅N₂ on Si(001)", "series": ["H beside an impurity on one Si site of Si (at Si94) in a stack of Si₄O₅N₂ on Si(001), by the impurity", "H beside P on the Si site of Si in a stack of Si₄O₅N₂ on Si(001), by its depth at interface 1, Si(001) under Si₄O₅N₂"], "model": "The clean cell has 236 atoms and is 11.5 × 11.5 Å in the plane. It repeats 18 Å of Si and 11 Å of amorphous Si₄O₅N₂, with no vacuum. In the plane the Si has r²SCAN's lattice constant (a = 5.444 Å). The film is one small, fully bonded network of about 2.4 g/cm³, which stands in for the glass. The channel's atoms with one, two and three bonds to O or N number 4, 4 and 1 at interface 1, and 4, 5 and 3 at interface 2. The cell is one of 48 networks that were annealed by switching bonds under a model of springs, with six H atoms on chosen sorts of site. The learned potential PET-MAD relaxed the lowest, and r²SCAN chose among eight for a low energy, a clean gap, a small field in the channel and a usual density. The cell was aged until 47 anneals and pushes with PET-MAD proposed nothing that r²SCAN put 0.01 eV lower. r²SCAN then relaxed its atoms and its period. A real interface has many local structures, and this is only one.", "method": "Plane-wave PAW DFT in our DFT code, with waves that fade out about a cutoff of 510 eV and end at 561, the one k-point (¼, ¼, ¼) and 0.01 eV of Gaussian smearing. The meta-GGA r²SCAN and the screened hybrid HSE06 each relaxed all the atoms, at a fixed lattice. The learned potential PET-MAD, which knows no charge, relaxed 46 starts of the bare defect and 78 with the passivant, and proposed their forms. Rough neutral single points, and then the relaxed states' orbitals, suggested which charges could be stable with the Fermi level between about -0.3 and 1.4 eV on HSE06's scale below. No charge past ±4 was tried, nor past ±2 in a cell that differs from the clean one only by an O atom or an added H. r²SCAN relaxed the likeliest forms, and any that were built by rule, with the charge +1, 0 or −1 when bare and +2, +1, 0, −1 or −2 with the passivant. In each charge that the bare defect or the passivated one held, it also relaxed any new form among the lowest two that another learned potential found from those forms and 32 or more distortions. For the bare and the passivated defect that search had two rounds, whose starts and forms are counted together, repeats included. The second had more and other distortions, and handed up to twice as many forms to r²SCAN. HSE06 relaxed the lowest of them, and further starts. Each charge's lowest state was then solved again with a free spin and a search for lower electronic states. A charge counts only if it stays at the defect, and its periodic images are removed by this study's own solution of Komsa and Pasquarello's model for layered dielectrics. The single points are only of the charges that HSE06 holds. So small a cell can't show a shallow level. A layer's band edges are calculated apart, in the same functional on a k-mesh, and lined up by the potential at its inner atoms. They are the bulk material's, and lack a thin layer's confinement, though a monolayer's are those of the lone sheet. A crystal's have r²SCAN's shift from spin–orbit coupling, which nothing else has, and a glass's lie in the tails of its bands. No energy has vibrations or temperature.", "known_errors": "Against 10 measured activation energies of H₂'s reaction with dangling bonds and of the H's loss, with zero-point terms, HSE06 was 0.35 eV off on average (16% of their size). That missed our marks, but beat predicting no change between like cases. The others' mean misses were: HISS 0.36 eV (17%), r²SCAN 0.39 eV (18%). At the Si and Ge of a channel, its barriers counted from H₂ in the gas were on average 0.33 eV too low (21%), and its energies to free an H atom 0.48 eV too high (18%). Some of the measured barriers count from H₂ dissolved in the oxide, which could move that first error by 0.1 eV (6%) either way. Those are all in Si, SiGe, SiC or SiO₂, and no other material's, passivant's or step's energy was checked. r²SCAN's anharmonic X–H stretches were on average 2.6% from 12 measured ones, some of them on free surfaces. That failed our check, as it did no better between like cases than predicting no change. Against 10 measured levels of dangling bonds at Si and SiC under SiO₂, HSE06 was 0.58 eV off on average (28% of the gap). That failed our check, as it did no better between like cases than predicting no change. On Si its +1/0 levels were on average 0.31 eV too low (28%), and its 0/−1 levels 0.13 eV too high (12%). On SiC those of a C adatom over a second-layer C, which may not be the measured centre, were 2.01 eV too high (62%). Against 46 measured levels of main-group defects in bulk crystals, placed in the middle of such stacks' channels, HSE06 gave a value for 43, and was 0.13 eV off on average (7% of the gap). That missed our marks, but beat predicting no change between like cases. Against 24 measured levels of transition metals placed likewise, HSE06 was 0.18 eV off on average (13% of the gap). That passed our check. Against 9 measured levels in insulators, which are less surely assigned, HSE06 gave a value for 7, and was 0.54 eV off on average (8% of the insulator's calculated gap), mostly too low. That missed our marks, but beat predicting no change between like cases. Against 36 measured valence offsets at insulators, HSE06 was 0.73 eV off on average (36% of their size), mostly too low. That missed our marks, but beat predicting no change between like cases. HSE06's isotropic hyperfine couplings were a median of 22% from 9 measured ones. That missed our marks, but beat predicting no change between like cases. A 4×4 k-mesh moved r²SCAN's formation energies of seven defects by up to 0.03 eV (about 1%) in a stack on Si that is 12 Å wide, and a Si vacancy's by 0.18 eV (about 5%) in one of 11 Å. The search for forms had one round unless the method says two, and it can miss a lower one, above all in a glass. After one round, a harder search put some charge over 0.1 eV lower in r²SCAN in 18 of 70 random defects, by 0.55 eV on average (19% of those formation energies) and up to 1.3. After two, a third round did so in 8 of 50 others, by 0.47 eV on average (23% of those formation energies) and up to 1.0. A state with fewer than two unpaired electrons had our DFT code's light search for lower electronic states, and its standard one lowered none of 180 such states. In 139 defects, VASP's r²SCAN levels on the same structures differed by 0.02 eV on average (0.8% of the first layer's HSE06 gap). In 73 cases drawn at random, a wider search from another seed found a passivated form over 0.1 eV lower in r²SCAN for 21, by up to 3.44 eV (74% of its binding energy). In 69 cases, VASP's r²SCAN binding energy on the same structures differed by 0.03 eV on average (0.5%).", "notes": ["The lone interstitial: In HSE06's charge +1 it brings the new bonds Si75–H237 and Si84–H237. In HSE06's charge −1 it brings the new bond Si75–H237.", "Bare: None of the other charges that were tried gave HSE06 a deep level in that range. This cell can't show a shallow level.", "With the passivant: In charge +2 it lies 1.7 Å into the Si from interface 1, Si(001) under Si₄O₅N₂.", "With the passivant: In charge 0 it lies 2.3 Å into the Si from interface 1, Si(001) under Si₄O₅N₂.", "With the passivant: At a level outside the gap of Si, one of the two charges would in time give its carrier to those bands. It stays at the defect here, since this thin cell's gap is wider or its own atoms hold it.", "The interstitial H that some binding energies count from isn't at the named place in every charge. In HSE06 its charge −1 lies 7.4 Å into the Si."], "conventions": "Edges, levels and orbitals count from each functional's own valence edge of Si, where that layer comes nearest to the bare defect, though a lone interstitial inside that layer counts from the edge at its own place. A built-in field makes that edge vary with depth, which moves any energy that changes the charge. A binding energy is what it takes to remove the passivant, and a reaction energy is negative where passivation gives energy off. An energy at an edge or at mid-gap has the Fermi level there in Si, and each defect in its lowest held charge. Atoms keep their numbers in the clean stack, added ones follow those, and z runs across the layers. Each near atom is at its periodic image nearest the defect, so a bond may cross the cell's edge. An IAO charge is an atom's charge in our DFT code's intrinsic atomic orbitals.", "band_edges_eV": {"HSE06": {"Si": {"valence": 0.0, "conduction": 1.13}, "amorphous Si₄O₅N₂": {"valence": -2.5, "conduction": 3.5}}, "HISS": {"Si": {"valence": 0.0, "conduction": 1.41}, "amorphous Si₄O₅N₂": {"valence": -2.83, "conduction": 4.03}}, "TASK": {"Si": {"valence": 0.0, "conduction": 1.0}, "amorphous Si₄O₅N₂": {"valence": -2.38, "conduction": 4.24}}, "r²SCAN": {"Si": {"valence": 0.0, "conduction": 0.76}, "amorphous Si₄O₅N₂": {"valence": -2.11, "conduction": 2.93}}, "G₀W₀ from HSE06, in the bulk crystal, on HSE06's scale, with no like correction to the defect's levels": {"known_error": "G₀W₀'s edges aren't shown to be better than the hybrids'. It has no vertex terms or vibrations, its gap of Si is 1.41 eV, or 26% over the 1.12 measured at room temperature, and a start from r²SCAN made seven crystals' gaps 6 to 15% narrower.", "Si": {"valence": -0.55, "conduction": 0.86}}}, "binding_energy_eV": {"against a free H atom": {"with both in charge +1": {"HSE06": 0.95, "HISS": 0.95, "r²SCAN": 1.1}, "at the valence edge": {"HSE06": 1.68, "HISS": 1.86, "r²SCAN": 1.54}, "at mid-gap": {"HSE06": 1.57, "HISS": 1.48, "r²SCAN": 1.77}, "at the conduction edge": {"HSE06": 2.13, "HISS": 2.18, "r²SCAN": 2.14}}, "against interstitial H, as found at one place 5.5 Å into the Si": {"at the valence edge, where HSE06 gives that the charge +1": {"HSE06": 0.12, "r²SCAN": 0.11}, "at mid-gap, where HSE06 gives that the charge +1": {"HSE06": 0.57, "r²SCAN": 0.72}, "at the conduction edge, where HSE06 gives that the charge −1": {"HSE06": 1.11, "r²SCAN": 1.17}}}, "reaction_energy_at_mid-gap_eV": {"exchanging atoms with H₂ molecules": {"HSE06": 0.7, "HISS": 0.78, "r²SCAN": 0.57}}, "effect on the gap of Si": {"bare, it has the charge +1 across the gap, as a fixed charge or an ionised donor; with the passivant, it has a deep level in the gap": ["HSE06", "HISS", "TASK", "r²SCAN"]}, "lowest_held_charges_as_the_Fermi_level_rises_through_that_gap": {"bare": {"HSE06": ["+1"], "HISS": ["+1"], "TASK": ["+1"], "r²SCAN": ["+1"]}, "passivated": {"HSE06": ["+2", "0"], "HISS": ["+2", "0"], "TASK": ["+2", "0"], "r²SCAN": ["+2", "0"]}}, "charge_transition_levels_eV": {"bare": "No deep level was found.", "passivated": {"+2/+1, which are never the lowest together in HSE06": {"HSE06": 0.73, "HISS": 0.91, "TASK": 0.59, "r²SCAN": 0.44}, "+2/0": {"HSE06": 0.34, "HISS": 0.54, "TASK": 0.08, "r²SCAN": 0.08}, "+1/0, which are never the lowest together in HSE06": {"HSE06": -0.06, "HISS": 0.17, "TASK": -0.44, "r²SCAN": -0.29}}}, "agreement_of_the_functionals": {"spread_of_the_binding_energy_at_mid-gap": "0.29 eV, or 18% of HSE06's binding energy", "all_give_the_reaction_with_the_elements_one_sign": true}, "bare_at_mid-gap_in_HSE06": [{"charge": "+1", "net_spin_moment_mu_B": 0, "atoms": [{"atom": "P237", "bonds_angstrom": {"Si104": 2.353, "Si84": 2.358, "Si82": 2.39, "Si102": 2.407}, "bond_angles_degrees": [106.8, 107.1, 109.1, 110.1, 110.2, 113.3], "iao_charge": -0.02}], "new_bonds_angstrom": {"Si82–P237": 2.39, "Si84–P237": 2.36, "Si102–P237": 2.41, "Si104–P237": 2.35}, "largest_move_of_a_host_atom_angstrom": {"within 5 Å": 0.12, "beyond": 0.04}, "included_correction_for_periodic_images_eV": 0.06}], "passivated_in_HSE06": [{"charge": "+2", "net_spin_moment_mu_B": 0, "atoms": [{"atom": "P237", "bonds_angstrom": {"Si104": 2.338, "Si84": 2.359, "Si82": 2.395, "Si102": 2.414}, "bond_angles_degrees": [104.4, 107.0, 109.7, 111.0, 111.0, 113.4], "iao_charge": -0.02}, {"atom": "H238", "bonds_angstrom": {"Si112": 1.562, "Si118": 1.696}, "bond_angles_degrees": [131.7], "iao_charge": -0.15}, {"atom": "Si112", "bonds_angstrom": {"H119": 1.481, "H238": 1.562, "Si103": 2.297, "Si104": 2.314}, "bond_angles_degrees": [99.0, 100.0, 103.7, 111.1, 116.7, 123.8], "iao_charge": 0.3, "iao_charge_in_the_clean_stack": -0.01}, {"atom": "Si118", "bonds_angstrom": {"N139": 1.686, "H238": 1.696, "N129": 1.727, "N134": 1.75}, "bond_angles_degrees": [87.9, 97.0, 105.6, 112.7, 120.4, 122.3], "iao_charge": 1.44, "iao_charge_in_the_clean_stack": 1.19}], "new_bonds_angstrom": {"Si82–P237": 2.39, "Si84–P237": 2.36, "Si102–P237": 2.41, "Si104–P237": 2.34, "Si112–H238": 1.56, "Si118–H238": 1.7}, "broken_bonds_angstrom": {"Si112–Si118": 2.97}, "largest_move_of_a_host_atom_angstrom": {"within 5 Å": 0.36, "beyond": 0.14}, "included_correction_for_periodic_images_eV": 0.26}, {"charge": "+1", "net_spin_moment_mu_B": 1, "atoms": [{"atom": "P237", "bonds_angstrom": {"Si84": 2.292, "Si104": 2.292, "Si82": 2.318}, "bond_angles_degrees": [115.3, 115.9, 118.0], "iao_charge": 0.0}, {"atom": "H238", "bonds_angstrom": {"Si102": 1.573}, "iao_charge": -0.08}], "new_bonds_angstrom": {"Si82–P237": 2.32, "Si84–P237": 2.29, "Si102–H238": 1.57, "Si104–P237": 2.29}, "largest_move_of_a_host_atom_angstrom": {"within 5 Å": 0.38, "beyond": 0.09}, "hirshfeld_spins": {"P237": 0.38, "Si102": 0.16}, "hyperfine_couplings_MHz": [{"atom": "P237", "isotope": "P-31", "isotropic": 428.2, "principal_values": [254.3, 255.4, 774.9]}, {"atom": "Si102", "isotope": "Si-29", "isotropic": -76.3, "principal_values": [-136.0, -47.7, -45.2]}, {"atom": "H238", "isotope": "H-1", "isotropic": 20.2, "principal_values": [0.8, 2.8, 57.1]}, {"atom": "Si77", "isotope": "Si-29", "isotropic": -19.7, "principal_values": [-26.3, -16.8, -16.2]}], "localised_orbitals": [{"eV": -0.56, "spin": "up", "filling": 1.0, "share_on_the_near_atoms": 0.51, "largest_shares": {"P237": 0.17, "H238": 0.07, "Si102": 0.06, "Si77": 0.03}}, {"eV": 0.48, "spin": "down", "filling": 0.0, "share_on_the_near_atoms": 0.76, "largest_shares": {"P237": 0.28, "H238": 0.12, "Si102": 0.11}}], "included_correction_for_periodic_images_eV": 0.05}, {"charge": "0", "net_spin_moment_mu_B": 0, "atoms": [{"atom": "P237", "bonds_angstrom": {"Si84": 2.31, "Si104": 2.342, "Si82": 2.342, "Si102": 2.559}, "bond_angles_degrees": [101.1, 108.1, 109.5, 109.9, 112.4, 115.3], "iao_charge": -0.11}, {"atom": "H238", "bonds_angstrom": {"Si102": 1.526}, "iao_charge": -0.17}], "new_bonds_angstrom": {"Si82–P237": 2.34, "Si84–P237": 2.31, "Si102–P237": 2.56, "Si102–H238": 1.53, "Si104–P237": 2.34}, "largest_move_of_a_host_atom_angstrom": {"within 5 Å": 0.33, "beyond": 0.06}, "included_correction_for_periodic_images_eV": 0.0, "near_atoms_angstrom": {"H238": [-0.12, -0.28, 1.27], "P237": [0.12, 0.28, -1.27], "Si102": [0.08, -1.58, 0.49], "Si104": [0.13, 2.19, 0.1], "Si82": [-1.79, 0.28, -2.62], "O207": [1.79, 0.88, 2.59], "Si84": [2.01, 0.35, -2.6], "Si112": [-1.84, 2.45, 1.35], "Si110": [-1.96, -2.42, 1.34], "Si113": [1.98, 2.24, 1.65], "Si111": [2.14, -2.44, 1.34], "Si95": [0.11, -3.42, -1.28], "O224": [-2.28, -1.46, 2.64], "O223": [-0.19, -0.59, 3.94], "Si160": [0.82, 0.69, 3.9], "Si96": [3.93, 0.39, -1.13], "N139": [-0.05, 2.19, 3.94], "Si169": [-1.79, -0.89, 4.06], "Si75": [1.97, -1.56, -4.05]}}], "hydrogen's_vibrations_in_r²SCAN": {"charge": "0", "stretches_with_only_that_bond's_atoms_moving_per_cm": [{"bond": "Si102–H238", "length_angstrom": 1.527, "with_H": {"harmonic": 1887, "anharmonic_fundamental": 1785}, "with_D": {"harmonic": 1358, "anharmonic_fundamental": 1305}}], "harmonic_modes_of_its_H_with_all_other_atoms_held_per_cm": [655, 896, 1860], "their_zero_point_energy_eV": {"H": 0.211, "D": 0.15}}, "higher_forms_with_the_passivant": {"charge +2": {"r²SCAN": [{"eV_higher": 0.43, "net_spin_moment_mu_B": 0, "new_bonds_angstrom": {"Si82–P237": 2.41, "Si84–P237": 2.35, "Si102–P237": 2.35, "Si102–H238": 1.57, "Si104–P237": 2.36, "Si110–H238": 1.69}, "broken_bonds_angstrom": {"Si102–Si110": 3.17}}, {"eV_higher": 0.53, "net_spin_moment_mu_B": 0, "new_bonds_angstrom": {"Si82–P237": 2.41, "Si84–P237": 2.36, "Si102–P237": 2.43, "Si104–P237": 2.33, "Si104–H238": 1.66, "Si112–H238": 1.6}, "broken_bonds_angstrom": {"Si104–Si112": 2.85}}, {"eV_higher": 0.62, "net_spin_moment_mu_B": 0, "new_bonds_angstrom": {"Si82–P237": 2.41, "Si84–P237": 2.38, "Si102–P237": 2.44, "Si104–H119": 1.66, "Si104–P237": 2.36, "Si112–H238": 1.49}, "broken_bonds_angstrom": {"Si104–Si112": 2.88}}, {"eV_higher": 0.81, "net_spin_moment_mu_B": 0, "new_bonds_angstrom": {"Si82–P237": 2.35, "Si84–P237": 2.32, "Si102–H238": 1.8, "Si104–P237": 2.31, "P237–H238": 1.52}}, {"eV_higher": 0.87, "net_spin_moment_mu_B": 0, "new_bonds_angstrom": {"Si84–P237": 2.34, "Si102–P237": 2.37, "Si104–P237": 2.33, "P237–H238": 1.49}}, {"eV_higher": 1.11, "net_spin_moment_mu_B": 0, "new_bonds_angstrom": {"Si82–P237": 2.36, "Si84–P237": 2.34, "Si102–P237": 2.35, "Si104–H238": 1.72, "P237–H238": 1.55}}]}, "charge +1": {"HSE06": [{"eV_higher": 0.07, "net_spin_moment_mu_B": 1, "new_bonds_angstrom": {"Si82–H238": 1.65, "Si84–P237": 2.31, "Si102–P237": 2.33, "Si104–P237": 2.3, "P237–H238": 1.67}}], "r²SCAN": [{"eV_higher": 0.06, "net_spin_moment_mu_B": 1, "new_bonds_angstrom": {"Si82–H238": 1.64, "Si84–P237": 2.31, "Si102–P237": 2.33, "Si104–P237": 2.3, "P237–H238": 1.68}}, {"eV_higher": 0.21, "net_spin_moment_mu_B": 1, "new_bonds_angstrom": {"Si82–P237": 2.39, "Si84–P237": 2.34, "Si102–P237": 2.42, "Si104–P237": 2.34, "Si112–H238": 1.54}}, {"eV_higher": 0.28, "net_spin_moment_mu_B": 1, "new_bonds_angstrom": {"Si82–P237": 2.32, "Si84–P237": 2.31, "Si102–P237": 2.33, "Si104–H238": 1.59, "P237–H238": 1.72}}, {"eV_higher": 0.38, "net_spin_moment_mu_B": 1, "new_bonds_angstrom": {"Si82–P237": 2.36, "Si84–P237": 2.34, "Si102–P237": 2.4, "Si104–P237": 2.37, "Si104–H238": 1.56}, "broken_bonds_angstrom": {"Si97–Si104": 2.7}}, {"eV_higher": 0.45, "net_spin_moment_mu_B": 1, "new_bonds_angstrom": {"Si82–P237": 2.39, "Si102–P237": 2.37, "Si104–P237": 2.35, "P237–H238": 1.44}}, {"eV_higher": 0.52, "net_spin_moment_mu_B": 1, "new_bonds_angstrom": {"Si82–P237": 2.4, "Si82–H238": 1.58, "Si84–P237": 2.34, "Si102–P237": 2.41, "Si104–P237": 2.33}}]}, "charge 0": {"r²SCAN": [{"eV_higher": 0.34, "net_spin_moment_mu_B": 0, "new_bonds_angstrom": {"Si82–H238": 1.48, "Si84–P237": 2.29, "Si102–P237": 2.29, "Si104–P237": 2.26}}, {"eV_higher": 0.49, "net_spin_moment_mu_B": 0, "new_bonds_angstrom": {"Si82–P237": 2.34, "Si84–P237": 2.32, "Si102–P237": 2.4, "Si104–P237": 2.37, "Si104–H238": 1.63}}, {"eV_higher": 0.56, "net_spin_moment_mu_B": 0, "new_bonds_angstrom": {"Si84–P237": 2.33, "Si102–P237": 2.35, "Si104–P237": 2.31, "P237–H238": 1.49}}, {"eV_higher": 0.62, "net_spin_moment_mu_B": 0, "new_bonds_angstrom": {"Si82–P237": 2.42, "Si82–H238": 1.59, "Si84–P237": 2.32, "Si102–P237": 2.4, "Si104–P237": 2.32}}, {"eV_higher": 0.7, "net_spin_moment_mu_B": 0, "new_bonds_angstrom": {"Si82–P237": 2.27, "Si84–P237": 2.27, "Si102–P237": 2.31, "Si104–H238": 1.48}}]}}, "charges_tried_and_not_held_with_the_passivant": {"r²SCAN": {"−1": "an electron lay in the stack's own empty states, wholly or in part", "−2": "an electron lay in the stack's own empty states, wholly or in part"}}, "run_times": ["r²SCAN relaxation in our DFT code, 33 runs (236 to 237 atoms): 60 to 641 s each on 16 vCPUs (AMD EPYC, AMD EPYC 9755, AMD EPYC 9R45, Intel Xeon, Intel Xeon 6975P-C).", "search of the defect's forms with the learned potential PET-MAD, 6 runs (236 to 237 atoms): 163 to 381 s each on 16 vCPUs (AMD EPYC, Intel Xeon).", "r²SCAN single point with a search for lower states in our DFT code, 4 runs (236 to 237 atoms): 93 to 255 s each on 16 vCPUs (AMD EPYC, Intel Xeon).", "r²SCAN rough single points on the proposed forms in our DFT code, 14 runs (236 to 237 atoms): 59 to 181 s each on 16 vCPUs (AMD EPYC, Intel Xeon, Intel Xeon 6975P-C).", "r²SCAN relaxation in our DFT code, 47 runs (236 to 237 atoms): 10 to 31 s each on one H100.", "relaxations with a learned potential, and not DFT, 14 runs (236 to 237 atoms): 4 to 16 s each on one shared H100.", "r²SCAN single point with a search for lower states in our DFT code, 4 runs (236 to 237 atoms): 10 to 16 s each on one H100.", "HSE06 relaxation in our DFT code, 4 runs (236 to 237 atoms): 244 to 1,183 s each on 16 vCPUs (AMD EPYC, Intel Xeon).", "HSE06 single point with a search for lower states in our DFT code (236 atoms): 29 s on one H200.", "HSE06 relaxation in our DFT code, 7 runs (236 to 237 atoms): 17 to 49 s each on one H100.", "HSE06 single point with a search for lower states in our DFT code, 4 runs (236 to 237 atoms): 32 to 41 s each on one H100.", "HISS single point with a search for lower states in our DFT code, 4 runs (236 to 237 atoms): 45 to 60 s each on one H100.", "HISS single point with a search for lower states in our DFT code (236 atoms): 48 s on one H200.", "TASK single point with a search for lower states in our DFT code, 4 runs (236 to 237 atoms): 11 to 17 s each on one H100.", "TASK single point with a search for lower states in our DFT code (236 atoms): 90 s on 16 vCPUs (AMD EPYC).", "r²SCAN displacements of hydrogen in our DFT code (237 atoms): 387 s on 16 vCPUs (Intel Xeon 6975P-C).", "HSE06 single point with a search for lower states in our DFT code, 3 runs (237 atoms): 713 to 1,080 s each on 32 vCPUs (Intel Xeon)."]}